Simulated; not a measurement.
{"formula": "BiFeF6", "space_group": "R-3", "property": "magnetic ordering temperature, exchange couplings and magnons", "method": {"name": "r²SCAN+U (U = 2.5 eV on Fe) fit to collinear orders' energies, with a classical Monte Carlo", "program": "The DFT code and UppASD 6.0.2", "known_error": "On oxides and fluorides with a U it was mostly too low, and came within a quarter of the measured ordering temperature for 7 of 9 in our first test but only 1 of 11 in a second, where it gave 0.1 to 2 times the measured one, and it was far too high for a ferromagnetic iodide."}, "notes": ["The couplings are from the energies of collinear orders, with the relaxed crystal held. 14 runs were made, in cells of up to 32 atoms. The k-meshes have 24 to 49 points.", "The magnons are from linear spin-wave theory without anisotropy.", "The Curie–Weiss temperature is much rougher than an ordering temperature, and can have the wrong sign where couplings compete.", "A coupling's neighbours are the number of such pairs that an atom of its first site has, on average.", "With the same couplings, quantum spins S would have mean-field and Curie–Weiss temperatures (S + 1)/S times as large as these classical ones.", "With a U the couplings and magnons may still be too strong. Classical spins order too low, which can hide that in the temperature.", "The values leave out spin–orbit coupling.", "The remaining notes are on the crystal's structure and ground state.", "In our tests on five chlorides and bromides, the gap in r²SCAN with a U was up to 1.5 eV too narrow. We have tested no fluoride, whose gap may be several eV too narrow.", "r²SCAN+U can choose the wrong magnetic order, or give one to a crystal that really has none."], "structure": {"cell": {"a": 5.344, "c": 14.754}, "sites": [["Bi", "3a", 0, 0, 0], ["Fe", "3b", 0, 0, 0.5], ["F", "18f", 0.0324, 0.3788, 0.2435]], "relaxed_in": "r²SCAN+U (U = 2.5 eV on Fe)", "starting_structure": "a calculated one, made by putting other elements into a structure from the Materials Project or the Crystallography Open Database and relaxing it with the learned potential PET-OMat"}, "values": {"neel_temperature_K": 14, "mean_field_temperature_K": 18, "curie_weiss_temperature_K": -27, "model_keeps_the_order": true, "magnon_bandwidth_meV": 2.3, "fastest_magnon_speed_km_per_s": 1.6, "slowest_magnon_speed_km_per_s": 1.2, "mean_spins_with_what_they_induce_μB": {"Fe": 5.0}, "chief_couplings": [{"pair": "Fe–Fe", "distance_Å": 5.34, "neighbours": 6, "spins": "67% opposed", "J_meV": -0.33}, {"pair": "Fe–Fe", "distance_Å": 5.81, "neighbours": 6, "spins": "33% opposed", "J_meV": -0.12}, {"pair": "Fe–Fe", "distance_Å": 7.89, "neighbours": 6, "spins": "opposed", "J_meV": -0.71}]}, "ground_state": {"method": "r²SCAN+U", "program": "dft", "energy_above_hull_meV_per_atom": 54, "magnetic_order": "antiferromagnetic"}, "notes_on_the_results": {"notes": ["They are fitted to E = −Σ J e·e over pairs of unit vectors, so a positive J favours parallel spins. There are 4 couplings, out to 9.3 Å, which take in those of longer bonds. Of the couplings, 1 is too small to tell from none, and taken as none. The fit misses the energies by 0.01 meV per spin, where those energies span 5.8 meV per spin.", "All of one atom's couplings add up to: Fe +4.66 meV. In such a sum each counts as positive where it favours this order. In the model, parallel spins lie 5.8 meV per spin above this order, with the structure held.", "In the model this order is stable against every small turn, so no spiral, canting or other order lies lower."]}, "run_times": {"this_property": ["r²SCAN+U single point, 10 runs (spin-polarised): from 9 s (16 atoms, 48 k-points) to 16 s (32 atoms, 24 k-points) on 16 vCPUs (AMD EPYC), summing to 2.2 min.", "r²SCAN+U single point, 4 runs (16 atoms, spin-polarised): from 9 s (49 k-points) to 16 s (36 k-points) on 4 vCPUs (AMD EPYC), summing to 50 s.", "UppASD, classical Heisenberg Monte Carlo temperature scan with the model's ground state and spin waves (2 spins and 18 couplings per cell, supercells of some thousands of spins): 19 s on 16 vCPUs (AMD EPYC).", "Together these used 44 vCPU-minutes."]}}